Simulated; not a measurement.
{"material": "amorphous Si₅₉Sr₃₃Ca₈ oxynitride with 49% N", "nominal_atomic_percent": {"Ca": 3.51, "N": 27.48, "O": 28.6, "Si": 25.91, "Sr": 14.49}, "how_its_cells_were_made": "The learned potential PET-MAD-S 1.6 cooled 6 melts of about 102 atoms (starting temperature 3500 to 4200 K) at 77 to 92 K/ps, with its pressure corrected to DFT's, to 45% of their starting temperature, and then to 300 K in a few ps. VASP, in r²SCAN+rVV10 without spin, then relaxed each glass's atoms and volume at 0 K. Springs kept the hot anions from pairing. So fast a quench leaves more disorder than a real glass has, and the composition may really crystallise or unmix.", "cell": "Number 6 of 6. One cell's values scatter about the glass's.", "atoms_in_the_cell": {"Ca": 4, "N": 28, "O": 29, "Si": 26, "Sr": 15}, "structure": {"method": "A learned potential's quench, last relaxed in r²SCAN+rVV10 by our DFT code.", "cubic_cell_side_angstrom": 11.484, "positions_angstrom": {"Ca": [[2.93, 6.12, 5.76], [5.81, 4.63, 10.52], [4.8, 11.06, 9.01], [8.63, 2.0, 3.4]], "N": [[10.48, 0.96, 4.17], [2.66, 10.43, 8.45], [4.72, 8.45, 8.37], [4.02, 0.87, 1.79], [2.54, 1.41, 7.19], [4.58, 5.65, 7.6], [11.46, 8.9, 7.13], [0.84, 8.95, 4.24], [1.1, 9.14, 1.45], [6.05, 7.98, 2.8], [8.71, 1.03, 10.24], [6.3, 10.38, 4.3], [8.13, 3.86, 9.4], [4.99, 2.62, 6.96], [4.28, 1.08, 4.65], [7.02, 1.5, 5.35], [0.65, 2.7, 5.57], [7.33, 1.39, 8.2], [0.11, 0.18, 8.2], [2.64, 8.44, 6.39], [1.71, 1.16, 3.34], [0.73, 6.04, 5.07], [11.18, 6.88, 2.6], [3.33, 10.19, 2.97], [10.15, 10.47, 0.17], [9.05, 10.54, 7.97], [10.96, 9.11, 9.53], [2.42, 7.33, 3.13]], "O": [[6.69, 5.41, 3.02], [6.85, 10.48, 9.56], [3.83, 3.69, 9.29], [4.35, 6.05, 1.72], [4.71, 6.11, 4.38], [5.86, 10.28, 1.6], [8.74, 5.85, 7.64], [6.76, 2.99, 2.3], [11.37, 6.45, 8.93], [9.64, 3.34, 7.27], [6.58, 6.69, 9.35], [7.19, 3.81, 6.75], [5.07, 11.46, 6.64], [4.3, 6.47, 10.26], [1.68, 6.57, 0.65], [1.96, 7.9, 8.93], [2.92, 3.96, 6.57], [9.03, 4.26, 2.75], [8.46, 8.39, 10.59], [2.19, 4.56, 2.21], [11.26, 1.45, 0.01], [7.6, 5.16, 0.64], [8.99, 1.05, 1.47], [6.23, 2.36, 10.55], [3.89, 10.21, 11.45], [10.61, 7.67, 0.2], [8.27, 9.45, 2.58], [1.0, 3.6, 8.18], [1.41, 10.87, 5.97]], "Si": [[1.68, 2.9, 6.87], [0.53, 1.43, 4.48], [6.7, 9.53, 2.89], [3.27, 0.52, 3.32], [6.67, 2.24, 6.86], [4.02, 1.3, 6.38], [4.21, 10.69, 1.48], [7.57, 4.37, 2.05], [9.92, 9.03, 10.9], [1.67, 11.44, 7.53], [8.4, 4.28, 7.76], [1.21, 9.21, 5.9], [4.18, 4.02, 7.75], [5.41, 6.47, 2.97], [9.8, 0.62, 0.13], [10.7, 10.19, 8.17], [5.87, 0.27, 5.07], [7.58, 2.3, 9.68], [5.01, 6.79, 8.8], [0.42, 7.6, 1.23], [2.69, 6.09, 1.95], [8.04, 11.42, 8.99], [3.08, 8.83, 8.0], [0.33, 7.96, 8.59], [0.76, 7.19, 3.91], [2.02, 9.05, 2.87]], "Sr": [[7.66, 8.37, 8.05], [11.02, 5.24, 6.9], [4.62, 8.7, 4.98], [6.6, 1.04, 0.92], [5.82, 8.44, 11.16], [11.45, 4.38, 3.44], [1.34, 10.46, 10.79], [8.7, 7.11, 2.24], [5.4, 3.65, 4.42], [10.81, 2.38, 9.28], [9.0, 6.05, 10.19], [2.18, 5.54, 9.77], [9.63, 1.08, 6.43], [10.5, 10.42, 2.71], [2.01, 2.31, 1.19]]}}, "density": {"method": "The volume that VASP's r²SCAN+rVV10 gave after the learned potential's quench.", "known_error": "It was 4% from the measured density (root mean square) in 45 oxide glasses and dense films.", "g_per_cm3": 3.36}, "thermal_conductivity": {"method": "Calculated by the harmonic theory of Allen and Feldman, in r²SCAN+rVV10 without spin, by our plane-wave PAW DFT code. That relaxed the cell's atoms again at its volume, to 0.003 eV/Å, and found its force constants by perturbation theory, at 500 eV and Γ. They were interpolated to 4×4×4 wavevectors, with the long-ranged forces of the Born charges. A mode's diffusivity sums its couplings to the others by the heat flux, and we gave that sum's delta function a Gaussian's standard deviation of 1.3 meV, which is four spacings of the lower half of the modes. The modes have Bose–Einstein statistics, and the structure is frozen at every temperature. Anharmonicity, the long free paths of sound waves, any electrons' heat and a film's interfaces are left out.", "known_error": "It usually reads low, and it failed its check on films. For about 55 bulk oxide glasses at room temperature, it gave a median 0.8 of the measured value, and 0.65 to 1.1 for eight in ten. About a quarter of those were measured as diffusivities, which we multiplied by our own heat capacities. For 19 oxide and nitride films the median was 0.8 too, but that range was 0.5 to 1.6, and it predicted the changes between one laboratory's films no better than assuming none. In–Zn and In–Ga–Zn oxides read 0.45 to 0.75, and no oxide of Hf or Zr could be checked. Other temperatures are nearly unchecked, and the cold values can be much lower still, as Si₃N₄'s was at 100 K.", "at_300_k_w_per_m_k": 0.606, "along_x_y_and_z_at_300_k_w_per_m_k": [0.632, 0.652, 0.535], "by_temperature_w_per_m_k": {"100 K": 0.333, "150 K": 0.441, "200 K": 0.514, "250 K": 0.567, "300 K": 0.606, "400 K": 0.659, "500 K": 0.692, "600 K": 0.713}}, "dielectric_response": {"method": "Perturbation theory in r²SCAN+rVV10 by our DFT code, on a shifted 2×2×2 mesh, with the ions' part from the harmonic modes at Γ. One soft mode can dominate that part in a cell.", "known_error": "These weren't themselves checked against measurements. In 356 oxide cells both constants were a median 2% above those of a method in VASP, whose static constant erred by about 25% against measured oxides. That one was 1.6 to 1.8 times too high for five of nine films with much La or Zr, and only 0.4 to 0.6 of the four highest measured constants, those of Nb₂O₅, SrTa₂O₆, LaLuO₃ and a bismuth borate.", "electronic_dielectric_constant": 3.23, "static_dielectric_constant": 10.1, "mean_born_charges_e": {"Ca": 2.39, "N": -2.3, "O": -1.96, "Si": 2.9, "Sr": 2.41}}, "run_times": ["r²SCAN+rVV10 relaxation, perturbation theory with a field and Allen–Feldman sums in our DFT code (102 atoms): 650 s on 16 vCPUs (AMD EPYC)."]}